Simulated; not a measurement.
{"formula": "Hf2NbFe", "space_group": "P4/mmm", "property": "magnetic ordering temperature, exchange couplings and magnons", "method": {"name": "r²SCAN linear response, with a classical Monte Carlo", "program": "The DFT code and UppASD 6.0.2"}, "notes": ["The spins are turned slightly, with all the electrons free to relax, and the energy is mapped on E = −Σ J e·e over pairs of unit vectors, so a positive J favours parallel spins.", "The Curie–Weiss temperature is much rougher than an ordering temperature, and can have the wrong sign where couplings compete.", "A coupling's neighbours are the number of such pairs that an atom of its first site has, on average.", "The values leave out spin–orbit coupling.", "The remaining notes are on the crystal's structure and ground state.", "r²SCAN puts the magnetic metals Cr, Fe and Co too low in energy beside many of their compounds, so one that has been made can seem unstable, most of all where that element is among its competing phases.", "r²SCAN can give a metal moments that are too large, or that the real one lacks, and can choose the wrong order."], "caution": "Some of these results are doubtful; see the notes after them.", "structure": {"cell": {"a": 3.166, "c": 7.132}, "sites": [["Hf", "2g", 0, 0, 0.284], ["Nb", "1c", 0.5, 0.5, 0], ["Fe", "1d", 0.5, 0.5, 0.5]], "relaxed_in": "r²SCAN", "starting_structure": "a calculated one from the Alexandria database"}, "values": {"curie_temperature_K": 363, "mean_field_temperature_K": 481, "curie_weiss_temperature_K": 481, "model_keeps_the_order": true, "magnon_bandwidth_meV": 359, "mean_spins_by_hirshfeld_partitioning_μB": {"Fe": 1.18}, "chief_couplings": [{"pair": "Fe–Fe", "distance_Å": 3.17, "neighbours": 4, "J_meV": 22.4}, {"pair": "Fe–Fe", "distance_Å": 6.33, "neighbours": 4, "J_meV": 5.0}, {"pair": "Fe–Fe", "distance_Å": 7.13, "neighbours": 2, "J_meV": 4.7}]}, "ground_state": {"method": "r²SCAN", "program": "dft", "energy_above_hull_meV_per_atom": 98, "magnetic_order": "ferromagnetic"}, "notes_on_the_results": {"notes": ["In this calculation it is a metal. The moment on Hf (0.27 μB) counts as induced, and not as a spin. Induced moments are by Hirshfeld's partitioning. The spins of Fe are given the atoms' own moments, by Hirshfeld's partitioning, since the DFT code's figure for the moment that turns with each is much smaller, or of the other sign. The magnons depend on that choice, and are rough.", "All of one atom's couplings add up to: Fe +124 meV. The model fades them out between 12 and 24 Å, and each sum is of the faded ones, though the chief couplings are given whole.", "In the model this order is stable against every small turn, so no spiral, canting or other order lies lower.", "Moments this small change their size as they turn, which the model leaves out, so the temperatures may be wrong by a factor of two or more.", "The magnons are from linear spin-wave theory without anisotropy, and the stiffness D of ħω = Dq² is 1830 meV Å², the geometric mean of three principal values that run from 1500 to 2000. That is an exchange stiffness A of 5.5 pJ/m. The stiffness is for the crystal's own net moment, which is 0.46 times the sum of the model's spins. With the two so far apart, neither stiffness is given as a value. The higher magnons would be broadened by the electrons' spin flips. The model holds these small moments at a fixed size, so its magnons may be far off.", "The response is on a k-mesh of 1,694 points, with a smearing of 0.1 eV.", "A metal's distant couplings converge slowly. In our test on 142 metals of up to 16 atoms, by the force theorem, a k-mesh 1.5 times as fine, with the couplings faded out by 36 Å, changed the mean-field temperature by a median 1%. It changed those stiffnesses and magnon speeds that we would give as values by a median 3%, and one in ten by over 14%, and it reversed the order's stability against small turns in 9 of the metals."]}, "run_times": {"this_property": ["r²SCAN single point (4 atoms, 196 k-points, spin-polarised, light settings): 6 s on 4 vCPUs (AMD EPYC).", "r²SCAN single point with exchange couplings (4 atoms, 1,694 k-points, spin-polarised): 6.0 min on 4 vCPUs (Intel Xeon).", "UppASD, classical Heisenberg Monte Carlo temperature scan with the model's ground state and spin waves (1 spin and 415 couplings per cell, supercells of some thousands of spins): 7.1 min on 2 vCPUs (AMD EPYC).", "Together these used 39 vCPU-minutes."]}}